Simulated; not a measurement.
{"formula": "YC2", "space_group": "C2/m", "property": "optical response and colour of a metal", "method": {"name": "r²SCAN", "program": "dft", "known_error": "In our tests on 21 metals, its reflectance near 633 nm missed the measured one by 4 percentage points in the median, but by 19 to 28 in copper, TiN and AuAl₂, and in an earlier test by 38 in VN."}, "notes": ["The spectrum is that of independent particles, without local fields or spin–orbit coupling. The free electrons' damping isn't calculated, but taken as 0.1 eV. The transitions between bands are smeared by 0.1 eV, and their lifetimes, which would smooth peaks and dips, are left out.", "A reflectance is a flat surface's at normal incidence, and the colour is that of its mirror reflection in daylight. They and ε are means over polarisations. The film is free-standing and has that mean ε, and the sunlight is AM1.5G. The sphere is far smaller than the wavelength, and a value for a range is a mean over photon energy.", "The lowest plasmon is taken as the first energy at which ε₁ rises through zero with an ε₂ under 2, or under 5 if that zero is sharp. The strongest peak of energy loss can lie far higher. Over 8 eV ε₁ often grazes zero, so the plasmon can be many eV wide, and another zero could have counted. Its energy hasn't been tested against measurement."], "structure": {"cell": {"a": 5.167, "b": 5.081, "c": 6.133, "beta": 100.17}, "sites": [["Y", "4i", 0.206, 0, 0.2999], ["C", "4i", 0.2867, 0, 0.6914], ["C", "4i", 0.4077, 0, 0.9105]], "relaxed_in": "r²SCAN", "starting_structure": "a calculated one from the Open Quantum Materials Database"}, "values": {"unscreened_plasma_energy_of_free_electrons_eV": 3.07, "least_unscreened_plasma_energy_over_polarisations_eV": 1.92, "polarisation_of_plasmon_and_onset": "in the direction in which the crystal conducts best", "lowest_plasmon_eV": 11.05, "interband_onset_eV": null, "reflectance_percent": {"450 nm": 35, "550 nm": 36, "633 nm": 38, "650 nm": 38}, "permittivity_at_633_nm": {"ε1": 1.5, "ε2": 9.6}, "interband_ε2": {"0.5 eV": 32, "0.75 eV": 27, "1 eV": 19, "1.25 eV": 15, "1.5 eV": 12, "2 eV": 9.3, "3 eV": 7.4, "5 eV": 5.4}, "colour_CIELAB": {"L*": 67, "a*": 1, "b*": 2, "C*": 2}, "sunlight_absorbed_by_an_opaque_piece_percent": 58, "daylight_through_a_10_nm_film_percent": 45, "width_of_hyperbolic_range_eV": 0.0, "absorption_of_a_small_sphere_in_water_um2_per_um3": {"400 to 700 nm": 16, "700 to 1350 nm": 7.7}, "mean_interband_ε2_from_800_to_2500_nm": 21}, "ground_state": {"method": "r²SCAN", "program": "dft", "energy_above_hull_meV_per_atom": 33, "magnetic_order": "none"}, "notes_on_the_results": {"notes": ["The free electrons' plasma energy is 3.07 eV (4.6 at 24° from c, 1.9 along b and 1.9 at 14° from a). The plasmon is given for light polarised in the direction in which the crystal conducts best. That polarisation's ε₁ first rises through zero at 6.30 eV, but with an ε₂ of 3.3 that is too damped to count as a plasmon. With such a loss a zero counts only if its width is under a fifth of its energy, and this one's width is 3.22 eV. The lowest zero that is sharp, or has little loss, is the plasmon at 11.05 eV.", "For light polarised in the direction in which the crystal conducts best, the ε₂ of the transitions between bands is already over 1 at 0.3 eV, the lowest energy that is looked at, so no onset is given. A clear window, in which it stays under 1 just above the plasmon, is looked for only where the plasmon lies under 5 eV.", "At 633 nm, by axis, ε is −5.8 + 16i at 23° from c, 5.1 + 6.9i along b and 5.2 + 5.6i at 13° from a. Depending on the polarisation, the reflectance runs from 26 to 58%, a contrast of 33 points by the unrounded values.", "The absorption of a small sphere of it in water has no strong, clear peak between 0.5 and 5 eV, but rises to 59 μm² per μm³ by 5 eV. The sphere's plasmon needs ε₁ near −3.5 and a small ε₂.", "From 0.37 eV to 6.36 eV, ε₁ is negative for one polarisation and positive for another, and that is the widest of several such stretches. But to count as hyperbolic it has to be larger in size than ε₂ in both, and no such range is 0.05 eV wide. Within that stretch it comes nearest at 1.18 eV, where ε is −15 + 30i at 22° from c and 4.3 + 8.7i at 12° from a."]}, "run_times": {"this_property": ["r²SCAN single point with independent-particle optics (6 atoms, 720 k-points, 36 empty bands): 14 min on 4 vCPUs (AMD EPYC)."]}}